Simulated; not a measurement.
{"formula": "Co(VO)2(PO4)2", "space_group": "P2_1/c", "property": "band gap", "method": {"name": "HSE06, without phonons or spin–orbit coupling", "program": "dft", "known_error": "In our tests on 44 magnetic insulators of 3d metals, HSE06 missed the measured gap, mostly an edge of absorption, by 0.7 eV on average, and was usually too wide."}, "notes": ["Whether the gap is direct is judged in the zone of the magnetic cell, which is twice as large as the crystal's primitive cell and folds its bands.", "Excitations within a partly filled d shell can absorb light far below this gap.", "The remaining notes are on the crystal's structure and ground state.", "r²SCAN+U can choose the wrong magnetic order, or give one to a crystal that really has none."], "values": {"band_gap_eV": 3.37, "gap_type": "direct", "least_direct_gap_eV": 3.37, "sizes_of_the_largest_moments_within_atomic_spheres_μB": {"Co": 2.62, "V": 0.74}}, "structure": {"cell": {"a": 7.289, "b": 7.304, "c": 7.356, "beta": 119.97}, "sites": [["Co", "2a", 0, 0, 0], ["V", "4e", 0.2623, 0.2228, 0.4611], ["P", "4e", 0.252, 0.6234, 0.249], ["O", "4e", 0.0538, 0.7489, 0.1452], ["O", "4e", 0.2274, 0.0027, 0.9058], ["O", "4e", 0.2358, 0.1609, 0.2328], ["O", "4e", 0.2658, 0.5083, 0.0849], ["O", "4e", 0.4406, 0.7512, 0.3601]], "relaxed_in": "r²SCAN+U (U = 2.3 eV on Co and 1 eV on V)", "starting_structure": "a calculated one from the Materials Project"}, "ground_state": {"method": "r²SCAN+U", "program": "dft", "energy_above_hull_meV_per_atom": 0, "band_gap_eV": 1.76, "magnetic_order": "antiferromagnetic"}, "run_times": {"this_property": ["HSE06 single point with band energies (60 atoms, 12 k-points, bands at 8 k-points, spin-polarised): 5.0 min on 32 vCPUs (AMD EPYC)."]}}